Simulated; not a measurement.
{"film": "amorphous In–Ga–Zn oxide (In:Ga:Zn = 2:2:1)", "defect": "one added H", "method": "Plane-wave PAW DFT in VASP 6.6.1, with the potentials In_d, Ga_d_GW, Zn, O and H, at 450 eV, in a periodic amorphous cell of about 72 metal atoms, made self-consistent at the one k-point (¼, ¼, ¼). Each run begins with a rough one in PBEsol, which in a charged cell gives a BRMIX warning, as it starts from neutral atoms. Every run is a single point at a structure that r²SCAN relaxed in our DFT code, in a cell that a learned potential had quenched. A defect's structure is a minimum from a search about one site. It needn't be the lowest there, nor its charge the stable one. The cell has one defect for about 100 O, and a uniform background cancels any charge. Its O are matched to the perfect film's by the least movement, which also names any vacant site, and a distance from the defect is from the nearest of that site and its H. r²SCAN and LAK are meta-GGAs, and HSE06 is a screened hybrid. A shift is a core electron's binding energy, as XPS sees it, less its element's mean in the perfect cell. An initial-state shift has no hole, and is that of the depth of r²SCAN's 1s level, for the metals too. A shift with the hole comes from the cost in total energy of taking an electron from one atom's O 1s, In 3d, Ga 2p or Zn 2p shell and out of the cell, while the valence electrons relax, without spin, and the atoms and the other core electrons are held. That cost less the 1s level's depth is set against its mean over eight O, or two atoms of that metal, drawn at random from the perfect cell, and the difference is added to the initial-state shift. A defect's cell is aligned with the perfect one on the levels of the half of the atoms that lie furthest from the defect. The atoms described are any hydroxyl's O, the nearest metal to any H on metal and, where electrons are trapped, the nearby metal or pair of metals whose spheres gain most s electrons in r²SCAN. Beside an H, those must also match the metals that hold the electrons in our DFT code. If that leaves no O or no metal, the most changed one is added, which is that within 4 Å whose 1s level the defect moves most, up or down. In, Ga and Zn count as bonded to O within 2.65, 2.35 and 2.5 Å, and to H within 2.45, 2.2 and 2.25, and H to O within 1.3.", "film's_making": "The film is modelled by 8 cubic, periodic and stoichiometric cells of 168 atoms, with no surface and no hydrogen of their own. A learned potential cooled each from a melt, at 10 K/ps from 1,900 to 700 K, at no pressure. r²SCAN relaxed the cells to zero pressure, though a cube keeps a shear stress of about 1 GPa, and aged them: it put a vacancy (neutral, and +2) or a proton at each O, or a hydride beside each metal atom, relaxed, undid that and relaxed again, and kept any form that was over 0.04 eV lower with no O–O or metal–metal bond. A wider search can still find lower ones. A sputtered or ALD film isn't made so, and its structure may differ.", "known_errors": "An initial-state shift can have the wrong sign beside a defect: in our first 450 or so defects, r²SCAN's hole added 0.4 to 1.0 eV at a hydroxyl, and took 0.3 to 1.0 eV from a metal with trapped electrons, 0.2 ± 0.1 from a hydride's metal and 0.1 ± 0.2 from an O beside a vacancy. Beside a charged defect that was alone, with no free carriers, the shifts would be roughly 0.2 eV higher for each positive charge and lower for each negative one, which can be 100% of them, and that isn't added. The few drawn atoms leave the zero of the shifts with a hole unsure by about 0.04 eV, or 8% of a shift of 0.5 eV. In five defects' cells, a cutoff of 600 eV or four k-points moved r²SCAN's shifts by at most 0.01 eV, or 2% of their mean size. Between gases, such shifts were within about 5% of those of PySCF with all electrons, though each metal had only two or three gases. No larger cell was tried, and no second code has repeated a film.", "lab_check": "Against hydroxyls' measured O 1s shifts in eight crystalline hydroxides and oxyhydroxides, r²SCAN's were 14% (0.16 eV) off on average, mostly too small, which passes our bar of 25%. LAK's and HSE06's were 12% off. In amorphous InGaZnO₄, ZnGa₂O₄ and ZnAl₂O₄, seven separations of O 1s from a metal's line, less the same in that metal's own oxide, were 92% (0.23 eV) off in r²SCAN, which misses that bar, though the sources themselves scatter by 0.1 to 0.3 eV. The shifts of metal–metal bonds in GaSe and InSe had the right sign and were 33% too small, but are too few for a test. No shift at a vacancy or a hydride was checked.", "series": "XPS shifts: added H atoms in amorphous In–Ga–Zn oxide (In:Ga:Zn = 2:2:1)", "cell": {"name": "cell 5, site 84", "atoms_with_no_defect": "In28 Ga28 Zn14 O98", "side_Å": 12.82, "film's_density_g/cm³": 5.88}, "charge": "−1", "hydrogen_is": "a hydroxyl", "atoms_within_4_Å_of_the_defect_or_described_below,_by_their_numbers_in_this_cell,_xyz_in_Å": "H 168: 0.00 0.00 0.00; O 116: -0.36 0.34 -0.92; O 101: 0.14 -0.61 1.19; Zn 58: -2.24 0.26 -0.49; Ga 49: 0.51 0.87 2.16; Ga 51: 0.60 -2.26 0.65; In 10: 0.50 -1.10 -2.48; In 13: -0.01 2.24 -1.82; O 73: 1.96 1.50 -1.57; O 84: 1.47 2.21 1.34; O 108: 1.73 -2.37 -0.83; O 117: -0.95 2.04 2.21; O 104: -3.13 0.22 1.22; Ga 46: -1.45 -2.64 -1.58; O 85: -0.88 -3.28 0.21; O 156: -2.93 -1.62 -0.84; O 141: -2.34 1.65 -1.95; Ga 34: 2.52 2.41 -0.12; O 147: 3.45 -0.51 0.87; O 79: -0.05 0.84 -3.52; O 152: 2.66 -0.79 -2.57; O 149: -0.31 3.76 -0.48; Ga 45: 3.46 -1.34 -0.91; O 107: 1.12 0.02 3.66; O 122: 1.85 -2.81 1.89; Ga 50: -2.58 1.33 2.62", "about_this_form": ["In r²SCAN this form's highest filled level lies over the conduction edge or within 0.3 eV of it, so in a larger cell the band may take its electrons.", "Its H is bonded as at charge +1, and metals nearby trap the two further electrons. Except in Ga-rich films with no In, such forms nearly always lie over their site's form at +1 in HSE06, even with the Fermi level at the conduction edge."], "atoms": [{"line": "O 1s of atom 116", "is": "a hydroxyl's O", "neighbours_(and_how_many_O_each_metal_has)": "Zn at 1.93 Å (4 O), In at 2.13 Å (6 O), In at 2.29 Å (5 O); H at 1.044 Å", "from_the_defect_Å": 1.04, "in_the_perfect_film": "Ga at 1.85 Å (5 O), In at 2.03 Å (6 O), Ga at 2.11 Å (6 O)", "moved_from_there_Å": 2.19, "initial-state_shift_in_r²SCAN_eV": -0.28, "of_which_the_change_from_the_perfect_film_eV": -0.3, "shift_with_the_hole_eV": {"r²SCAN": 0.08, "LAK": 0.13, "HSE06": 0.01}}, {"line": "Ga 2p of atom 46", "is": "a metal with a share of the trapped electrons", "neighbours": "O at 1.90, 1.94 and 1.98 Å; nearest metal In at 2.64 Å", "from_the_defect_Å": 3.4, "in_the_perfect_film": "O at 1.85, 1.86, 1.91, 1.93 and 2.22 Å; nearest metal Ga at 2.78 Å", "moved_from_there_Å": 0.17, "s_electrons_gained_in_r²SCAN": 0.13, "initial-state_shift_in_r²SCAN_eV": 0.02, "of_which_the_change_from_the_perfect_film_eV": -0.1, "shift_with_the_hole_eV": {"r²SCAN": -0.54, "LAK": -0.55, "HSE06": -0.6}}, {"line": "In 3d of atom 10", "is": "a metal with a share of the trapped electrons", "neighbours": "O at 2.18, 2.23, 2.27, 2.29 and 2.42 Å; nearest metal Ga at 2.64 Å", "from_the_defect_Å": 2.75, "in_the_perfect_film": "O at 2.03, 2.07, 2.16, 2.22, 2.26 and 2.42 Å; nearest metal Ga at 3.08 Å", "moved_from_there_Å": 0.6, "s_electrons_gained_in_r²SCAN": 0.08, "initial-state_shift_in_r²SCAN_eV": 0.1, "of_which_the_change_from_the_perfect_film_eV": -0.04, "shift_with_the_hole_eV": {"r²SCAN": -0.43, "LAK": -0.42, "HSE06": -0.49}}], "other_atoms_within_4_Å": {"columns": "the atom (and its neighbours), its distance from the defect in Å, its initial-state shift in r²SCAN, and the change in that from the perfect film, in eV", "rows": ["O 101 (Ga2, was Ga2Zn) 1.34 -0.55 -1.11", "Zn 58 (4 O) 2.30 0.11 -0.01", "Ga 49 (4 O) 2.39 -0.10 -0.25", "Ga 51 (4 O) 2.43 -0.07 -0.42", "In 13 (6 O, was 5 O) 2.89 -0.22 -0.40", "O 73 (InGaZn, was In2GaZn) 2.92 -0.57 -0.82", "O 84 (InGa2) 2.98 -0.02 0.00", "O 108 (In2Ga2) 3.05 -0.03 -0.45", "O 117 (InGa2) 3.15 -0.08 -0.05", "O 104 (InGaZn2, was GaZn2) 3.37 0.04 0.22", "O 85 (InGa2) 3.40 0.13 -0.15", "O 156 (InGaZn2) 3.45 0.18 0.09", "O 141 (In2GaZn) 3.46 0.01 -0.48", "Ga 34 (4 O) 3.49 -0.14 -0.21", "O 147 (Ga3) 3.59 0.40 -0.15", "O 79 (In2GaZn) 3.62 0.22 0.07", "O 152 (In2GaZn) 3.78 -0.01 -0.30", "O 149 (In2Ga) 3.80 -0.25 -0.01", "Ga 45 (5 O) 3.82 -0.04 -0.05", "O 107 (Ga3) 3.83 0.25 -0.26", "O 122 (Ga3) 3.86 0.55 -0.34", "Ga 50 (4 O) 3.91 -0.18 0.01"]}, "initial-state_shifts_in_r²SCAN_of_the_cell's_97_O_other_than_a_hydroxyl's": {"mean_change_from_the_perfect_film_of_the_15_within_4_Å_eV": -0.25, "greatest_eV": {"here": 0.89, "at_the_same_sites_in_the_perfect_film": 0.89}, "number_over_+0.8_eV": {"here": 1, "at_the_same_sites_in_the_perfect_film": 2}}, "rough_addition_to_the_shifts_beside_the_defect_if_it_were_alone,_with_no_background_or_free_carriers,_as_a_point_charge_in_the_film's_calculated_static_permittivity_eV": -0.21, "mean_seconds_for_one_hole_on_16_vCPUs,_with_the_last_two_starting_from_r²SCAN's_orbitals": {"the start in PBEsol": 234, "r²SCAN": 444, "LAK": 523, "HSE06": 2769}, "run_times": ["r²SCAN ground state, with core levels and field gradients, in VASP, 2 runs (168 to 169 atoms): 591 to 709 s each on 16 vCPUs (Intel Xeon).", "single points with a core hole in r²SCAN, then LAK, then HSE06, in VASP, 3 runs (169 atoms): 3,295 to 4,479 s each on 16 vCPUs (AMD EPYC, Intel Xeon).", "LAK ground state, with core levels and field gradients, in VASP (169 atoms): 809 s on 16 vCPUs (AMD EPYC).", "HSE06 ground state, with core levels and field gradients, in VASP (169 atoms): 4,021 s on 16 vCPUs (AMD EPYC)."]}